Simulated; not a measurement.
{"formula": "Ti2Pt2GaSb", "space_group": "I-42d", "property": "lattice thermal conductivity", "of": {"temperature_K": 600}, "method": {"name": "the phonons' Boltzmann equation with three-phonon, four-phonon and isotope scattering, and wave-like tunnelling between branches, on forces from r²SCAN", "program": "The DFT code, phono3py 4.13 and FourPhonon 1.3, with our own scripts for the force constants", "known_error": "In our test of r²SCAN near 300 K on 44 crystals that are bonded in three dimensions, it lay typically 13% above single crystals' measured values and 50% above polycrystals', and one in ten was off by a factor of 2."}, "notes": ["The crystal is taken as perfectly ordered, and any mixing of its elements on one kind of site, as in a solid solution, would usually lower the conductivity, and greatly if their masses differ widely.", "The conductivity is a mean over directions, for the perfect lattice as it is at 0 K, whether or not that survives to this temperature.", "The force constants were fitted to the forces in 118 randomly displaced supercells, with Born charges found by perturbation theory with r²SCAN.", "The strongest bonds set the cubic forces' share, which says little of a loosely held atom.", "The carriers' medians are weighted by the heat that each mode carries, and that of the free path needn't be the product of the other two. These medians follow whichever modes still carry the heat, so more scattering can raise them.", "Branches are counted from the lowest at each wavevector.", "The phonons' mesh has 810 wavevectors, and a listed mode's share of the heat is that of all its equivalent wavevectors together. The modes nearest Γ also stand for the longer waves that the mesh misses, so their shares, and those of the lowest frequencies, depend on the mesh.", "Tunnelling between branches is in the conductivity, and is left out of the shares of the heat and of the medians.", "Wavevectors q are in the reciprocal axes of the conventional cell.", "The values leave out spin–orbit coupling.", "The remaining notes are on the crystal's structure and ground state.", "In an intermetallic compound, boride, carbide or silicide of a transition metal, the gap in r²SCAN can be too wide as well as too narrow.", "With spin–orbit coupling a gap in r²SCAN is usually too narrow, so it needn't be nearer the real one than the gap without."], "structure": {"cell": {"a": 6.087, "c": 12.15}, "sites": [["Ti", "8c", 0, 0, 0.2438], ["Pt", "8d", 0.2412, 0.25, 0.125], ["Ga", "4a", 0, 0, 0], ["Sb", "4b", 0, 0, 0.5]], "relaxed_in": "r²SCAN", "starting_structure": "a calculated one from the Open Quantum Materials Database"}, "values": {"conductivity_W_per_m_K": 7.5, "conductivity_by_axis_W_per_m_K": {"a": 7.6, "b": 7.6, "c": 7.2}, "isotopically_pure_conductivity_W_per_m_K": 7.5, "conductivity_in_100_nm_grains_W_per_m_K": 4.2, "conductivity_by_axis_within_one_100_nm_grain_W_per_m_K": {"a": 4.2, "b": 4.2, "c": 4.1}, "frequency_below_which_heat_is_carried_in_100_nm_grains_cm-1": {"50%": 65, "90%": 121}, "percent_of_heat_by_the_lowest_three_branches_in_100_nm_grains": 69, "lattice_thermal_diffusivity_mm2_per_s": 3.4, "isochoric_heat_capacity_MJ_per_m3_K": 2.17, "heat_carriers": {"median_free_path_nm": 76, "median_speed_km_per_s": 2.4, "median_lifetime_ps": 22, "percent_of_heat_capacity_that_carries_half_the_heat": 0.75}, "frequency_below_which_heat_is_carried_cm-1": {"50%": 48, "90%": 104}, "percent_of_heat_by_frequency_cm-1": {"0 to 20": 11, "20 to 40": 31, "40 to 60": 18, "60 to 80": 20, "80 to 100": 8, "100 to 120": 5, "120 to 140": 2, "over 140": 4}, "percent_of_heat_by_branch": {"1": 27, "2": 21, "3": 34, "4": 2, "5": 2, "6": 1, "7 to 36": 13}, "modes_that_carry_the_most_heat": [{"branch": 3, "at": "q = (1/9, 0, 0)", "equivalent_wavevectors": 4, "frequency_cm-1": 28, "speed_km_per_s": 4.5, "lifetime_ps": 170, "percent_of_heat": 8.3}, {"branch": 3, "at": "q = (1/9, 0, 1/5)", "equivalent_wavevectors": 8, "frequency_cm-1": 40, "speed_km_per_s": 4.7, "lifetime_ps": 45, "percent_of_heat": 3.9}, {"branch": 3, "at": "q = (0, 0, 1/5)", "equivalent_wavevectors": 2, "frequency_cm-1": 25, "speed_km_per_s": 4.5, "lifetime_ps": 140, "percent_of_heat": 2.9}, {"branch": 2, "at": "q = (1/9, 0, 0)", "equivalent_wavevectors": 4, "frequency_cm-1": 17, "speed_km_per_s": 2.7, "lifetime_ps": 130, "percent_of_heat": 2.2}, {"branch": 1, "at": "q = (1/9, 0, 1/5)", "equivalent_wavevectors": 8, "frequency_cm-1": 17, "speed_km_per_s": 2.1, "lifetime_ps": 120, "percent_of_heat": 2.2}, {"branch": 1, "at": "q = (1/9, 0, 0)", "equivalent_wavevectors": 4, "frequency_cm-1": 16, "speed_km_per_s": 2.7, "lifetime_ps": 120, "percent_of_heat": 2.1}, {"branch": 3, "at": "q = (2/9, 1/9, 1/5)", "equivalent_wavevectors": 16, "frequency_cm-1": 68, "speed_km_per_s": 4.1, "lifetime_ps": 19, "percent_of_heat": 1.9}, {"branch": 3, "at": "q = (1/9, 1/9, 1/5)", "equivalent_wavevectors": 8, "frequency_cm-1": 50, "speed_km_per_s": 4.6, "lifetime_ps": 26, "percent_of_heat": 1.9}], "heat_capacity_weighted_anharmonic_linewidth_percent_of_frequency": 1.1, "cubic_forces_at_classical_thermal_displacements_percent_of_harmonic": 21, "four_phonon_percent_of_heat_carrying_phonons_scattering": 7, "tunnelling_percent_of_conductivity": 4}, "ground_state": {"method": "r²SCAN", "program": "dft", "energy_above_hull_meV_per_atom": 0, "magnetic_order": "none"}, "notes_on_the_results": {"notes": ["The conductivity would be 7% higher without four-phonon scattering, and 1% lower in the relaxation-time approximation.", "Our own correction for the longest sound waves, which phono3py's mesh samples poorly, gives 13% of the conductivity.", "The grains' walls are taken to scatter every phonon. The conductivity in grains includes 0.29 W/(m K) of tunnelling, which was calculated again with the walls' scattering added to the modes' widths. The values by axis within one grain include tunnelling.", "Tunnelling isn't calculated again for the mean values without four-phonon scattering and with one isotope of each element, but is held at 0.29 W/(m K).", "By the fitted force constants, the lowest optical mode at Γ is 95 cm⁻¹, with 72% of its kinetic energy on Pt and 25% on Sb; and the lowest mode of the waves that double the cell, at q = (1/2, 0, 1/2), is 66 cm⁻¹, with 61% of its kinetic energy on Pt and 28% on Sb. A mode can be low because its atoms are heavy, so these shares needn't show which atom is held most loosely.", "A separate calculation of its harmonic spectrum, by frozen waves, found no imaginary mode at its own wavevectors."]}, "run_times": {"this_property": ["Drawing of randomly displaced supercells: 1 s on 4 vCPUs (AMD EPYC).", "r²SCAN single point, 112 runs: from 8 s (36 atoms, 12 k-points) to 40 s (60 atoms, 16 k-points) on 16 vCPUs, summing to 35 min.", "r²SCAN single point, 10 runs (36 atoms, 9 k-points): 29 to 38 s each on 4 vCPUs (AMD EPYC), summing to 5.4 min.", "r²SCAN DFPT permittivity and Born charges with their ground state (12 atoms, 5×5×5 k-mesh, further k-points of its own for the field's response): 24 s on 16 vCPUs (AMD EPYC).", "phono3py and FourPhonon, phonon Boltzmann transport with three-phonon scattering and randomly sampled four-phonon processes, after a fit of force constants to given forces (12 atoms, 810 three-phonon q-points): 3.9 min on 16 vCPUs (AMD EPYC).", "Together these used 11 vCPU-hours."]}}